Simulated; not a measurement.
{"film": "amorphous In–Ga oxide (In:Ga = 1:2)", "defect": "an oxygen vacancy", "method": "Plane-wave PAW DFT in VASP 6.6.1, with the potentials In_d, Ga_d_GW, Zn, O and H, at 450 eV, in a periodic amorphous cell of about 72 metal atoms, made self-consistent at the one k-point (¼, ¼, ¼). Each run begins with a rough one in PBEsol, which in a charged cell gives a BRMIX warning, as it starts from neutral atoms. Every run is a single point at a structure that r²SCAN relaxed in our DFT code, in a cell that a learned potential had quenched. A defect's structure is a minimum from a search about one site. It needn't be the lowest there, nor its charge the stable one. The cell has one defect for about 100 O, and a uniform background cancels any charge. Its O are matched to the perfect film's by the least movement, which also names any vacant site, and a distance from the defect is from the nearest of that site and its H. The O K edge is the absorption of X-rays by one O's 1s electron, in the dipole approximation, as the mean of three polarisations. The cell is made self-consistent, without spin, with a whole 1s electron or half of one taken from that O and from the cell, in the meta-GGA r²SCAN or LAK. With that density held, the empty levels are found at four special k-points. A line's energy is its level, plus the cost in total energy of the whole hole in the same functional, plus one constant for each method, which puts crystalline ZnO's highest peak at 537.6 eV, the median of seven published spectra, which span 1.1 eV. Lines are Gaussians, 1 eV wide at half height, and there are no vibrations or excitations of a second electron. Everything is for 528 to 548 eV. The edge is where the cross-section first reaches 0.25 Mb, the mean energy is weighted by it, and a peak is a maximum that stands out by 3% of the highest. An initial-state shift is the depth of r²SCAN's 1s level with no hole, less the mean in the perfect cell. For that, the levels of the half of the atoms that lie furthest from the defect are aligned with the perfect cell's. The O is the hydroxyl's, or at a vacancy the one within 4 Å whose level the vacancy changes most, up or down. It's compared with the O at the same site of the perfect film. A film's spectrum would be the mean over all its O. In, Ga and Zn count as bonded to O within 2.65, 2.35 and 2.5 Å, and to H within 2.45, 2.2 and 2.25, and H to O within 1.3.", "film's_making": "The film is modelled by 8 cubic, periodic and stoichiometric cells of 180 atoms, with no surface and no hydrogen of their own. A learned potential cooled each from a melt, at 10 K/ps from 1,900 to 700 K, at no pressure. r²SCAN relaxed the cells to zero pressure, though a cube keeps a shear stress of about 1 GPa, and aged them: it put a vacancy (neutral, and +2) or a proton at each O, or a hydride beside each metal atom, relaxed, undid that and relaxed again, and kept any form that was over 0.04 eV lower with no O–O or metal–metal bond. A wider search can still find lower ones. A sputtered or ALD film isn't made so, and its structure may differ.", "known_errors": "At three sites in r²SCAN with a whole hole, a 3×3×3 mesh in place of the four k-points changed the cross-section by 1% on average, and moved the edge and peaks by at most 0.1 eV, though a faint peak can come or go. No larger cell was tried, and no second code has repeated a spectrum.", "lab_check": "Six measured peaks of crystalline β-Ga₂O₃, In₂O₃ and Mg(OH)₂ were compared with our nearest ones. On the scale that we had fixed beforehand, from the highest peaks of ZnO and MgO, r²SCAN's with a whole hole were 1.0 eV off on average, or 30% of the peaks' spacing, which misses our bar of 15%. That matched different peaks of MgO, so after seeing the spectra we set the scale here on ZnO alone. On it the miss is 0.5 eV (15%) with a whole hole in either functional, which is no fresh test. Half a hole does as well on the oxides, but gives no separate first peak in the hydroxide. The heights weren't checked, and we found no measured spectrum of a film like these or of a defect.", "series": "O K edges: oxygen vacancies in amorphous In–Ga oxide (In:Ga = 1:2)", "cell": {"name": "cell 6, site 160", "atoms_with_no_defect": "In24 Ga48 O108", "side_Å": 13.07, "film's_density_g/cm³": 5.82}, "charge": "0", "metals_about_the_vacant_site_in_the_perfect_film": "InGa3", "atoms_within_4_Å_of_the_defect_or_described_below,_by_their_numbers_in_this_cell,_xyz_in_Å": "the vacant site: 0.00 0.00 0.00; Ga 47: -0.72 0.38 1.40; Ga 64: -0.42 1.17 -1.11; Ga 52: 2.28 0.04 0.23; O 132: -1.20 -0.59 -2.19; O 120: 2.15 0.18 -1.57; In 23: -0.76 -2.33 -1.17; O 89: 1.94 1.20 1.59; O 110: 0.04 -2.72 0.75; O 127: 0.11 -0.51 2.86; O 121: 0.54 2.86 -0.48; O 163: -2.47 -0.11 1.71; O 141: -2.28 1.63 -1.11; O 74: -0.63 2.22 1.98; Ga 27: 1.04 2.79 1.30; O 112: 0.13 1.56 -2.93; O 156: 1.14 -2.42 -1.99; O 81: 2.80 -1.58 0.89; Ga 46: 2.08 -1.14 -3.00; In 2: -3.24 -0.02 -2.12", "O": "atom 120", "is": "the most changed O within 4 Å", "neighbours_(and_how_many_O_each_metal_has)": "Ga at 1.81 Å (4 O), Ga at 1.95 Å (5 O), In at 2.22 Å (6 O)", "from_the_defect_Å": 2.66, "in_the_perfect_film": "Ga at 1.83 Å (5 O), Ga at 1.93 Å (5 O), In at 2.16 Å (6 O)", "moved_from_there_Å": 0.07, "initial-state_shift_in_r²SCAN_eV": 0.12, "of_which_the_change_from_the_perfect_film_eV": 0.31, "absorption_in_the_perfect_film": {"cross-section_in_Mb_at_every_0.5_eV_from_528_eV": {"r²SCAN, whole hole": "0.00 0.00 0.00 0.00 0.00 0.00 0.01 0.05 0.13 0.27 0.48 0.77 1.04 1.07 0.97 1.01 0.98 0.84 0.72 0.59 0.58 0.74 0.80 0.71 0.58 0.45 0.38 0.35 0.34 0.35 0.41 0.44 0.39 0.37 0.37 0.37 0.37 0.38 0.43 0.49 0.49", "r²SCAN, half a hole": "0.00 0.00 0.00 0.00 0.00 0.01 0.04 0.09 0.16 0.26 0.41 0.63 0.83 0.90 0.97 1.08 1.10 1.06 0.89 0.73 0.82 1.00 1.02 0.91 0.73 0.57 0.49 0.45 0.41 0.42 0.51 0.51 0.47 0.46 0.44 0.41 0.40 0.43 0.50 0.53 0.53", "LAK, whole hole": "0.00 0.00 0.00 0.00 0.00 0.00 0.02 0.06 0.14 0.27 0.48 0.76 1.04 1.07 0.97 1.01 0.94 0.79 0.68 0.54 0.55 0.70 0.76 0.67 0.55 0.44 0.37 0.34 0.33 0.34 0.40 0.44 0.39 0.36 0.36 0.36 0.37 0.38 0.43 0.49 0.48"}, "peaks_in_eV_(and_Mb)": {"r²SCAN, whole hole": "534.3 (1.10), 535.7 (1.02), 538.9 (0.80), 543.4 (0.44)", "r²SCAN, half a hole": "535.9 (1.11), 538.7 (1.03), 543.2 (0.52)", "LAK, whole hole": "534.3 (1.09), 535.6 (1.01), 538.9 (0.76), 543.4 (0.44)"}, "edge_eV": {"r²SCAN, whole hole": 532.44, "r²SCAN, half a hole": 532.47, "LAK, whole hole": 532.44}, "mean_energy_eV": {"r²SCAN, whole hole": 538.85, "r²SCAN, half a hole": 539.13, "LAK, whole hole": 538.84}}, "absorption_with_the_defect": {"cross-section_in_Mb_at_every_0.5_eV_from_528_eV": {"r²SCAN, whole hole": "0.00 0.00 0.00 0.00 0.00 0.00 0.03 0.10 0.31 0.65 0.83 0.79 0.78 0.83 0.78 0.80 0.87 0.86 0.82 0.67 0.54 0.59 0.67 0.63 0.58 0.54 0.47 0.41 0.37 0.34 0.38 0.40 0.35 0.32 0.33 0.35 0.39 0.40 0.41 0.46 0.49", "r²SCAN, half a hole": "0.00 0.00 0.00 0.00 0.00 0.02 0.05 0.13 0.31 0.62 0.86 0.85 0.77 0.76 0.80 0.85 0.94 1.04 0.98 0.75 0.71 0.84 0.88 0.81 0.73 0.65 0.59 0.52 0.44 0.43 0.48 0.45 0.40 0.39 0.39 0.41 0.42 0.42 0.47 0.53 0.53", "LAK, whole hole": "0.00 0.00 0.00 0.00 0.00 0.01 0.03 0.12 0.34 0.64 0.78 0.76 0.80 0.83 0.78 0.77 0.82 0.83 0.79 0.62 0.51 0.57 0.64 0.59 0.54 0.51 0.46 0.41 0.36 0.34 0.37 0.40 0.35 0.32 0.33 0.35 0.38 0.40 0.41 0.46 0.47"}, "peaks_in_eV_(and_Mb)": {"r²SCAN, whole hole": "533.0 (0.83), 534.5 (0.83), 536.2 (0.87), 539.0 (0.67), 543.4 (0.40)", "r²SCAN, half a hole": "533.2 (0.88), 536.6 (1.05), 538.8 (0.89), 543.1 (0.48)", "LAK, whole hole": "534.4 (0.84), 536.2 (0.83), 539.0 (0.64), 543.4 (0.40)"}, "edge_eV": {"r²SCAN, whole hole": 531.89, "r²SCAN, half a hole": 531.87, "LAK, whole hole": 531.84}, "mean_energy_eV": {"r²SCAN, whole hole": 538.66, "r²SCAN, half a hole": 538.85, "LAK, whole hole": 538.67}}, "change_from_the_perfect_film_eV": {"edge": {"r²SCAN, whole hole": -0.54, "r²SCAN, half a hole": -0.6, "LAK, whole hole": -0.59}, "mean energy": {"r²SCAN, whole hole": -0.18, "r²SCAN, half a hole": -0.28, "LAK, whole hole": -0.18}}, "run_times": ["r²SCAN ground state, with core levels and field gradients, in VASP, 2 runs (179 to 180 atoms): 677 to 742 s each on 16 vCPUs (AMD EPYC, Intel Xeon).", "r²SCAN single point with a core hole, and its absorption at that density, in VASP, 2 runs (179 to 180 atoms): 1,635 to 4,451 s each on 16 vCPUs (AMD EPYC, Intel Xeon).", "r²SCAN single point with half a core hole, and its absorption at that density, in VASP, 2 runs (179 to 180 atoms): 2,206 to 3,738 s each on 16 vCPUs (AMD EPYC, Intel Xeon).", "LAK single point with a core hole, and its absorption at that density, in VASP, 2 runs (179 to 180 atoms): 2,369 to 2,783 s each on 16 vCPUs (AMD EPYC, Intel Xeon).", "LAK ground state, with core levels and field gradients, in VASP, 2 runs (179 to 180 atoms): 842 to 1,137 s each on 16 vCPUs (AMD EPYC, Intel Xeon)."]}